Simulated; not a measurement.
{"formula": "MnBr2", "space_group": "P-3m1", "property": "relaxed structure and ground state", "method": {"name": "MS2", "program": "VASP 6.6.1", "in_general": "The crystal is relaxed with density functional theory in VASP, a plane-wave PAW code, using MS2, a meta-GGA functional, with spin. DFT starts from a learned potential's guess (PET-MAD or PET-OMat) where that lies near the starting structure, and from the starting structure too where the guess goes far. A few collinear magnetic orders are tried wherever a moment survives, and the relaxation keeps the starting symmetry unless such an order lowers it. All this is at 0 K, for perfectly ordered crystals, without zero-point energy, spin–orbit coupling, a Hubbard U or long-range dispersion forces. VASP gives the energies, forces and stresses, and our own optimiser moves the atoms and the cell, with the stress corrected for the finite cutoff. In our tests, runs on one structure settled in states up to 0.17 eV per atom apart, and volumes were up to 8% too small."}, "caution": "Some of these results are doubtful; see the notes after them.", "values": {"volume_Å3_per_atom": 28.42, "density_g_per_cm3": 4.18, "formation_energy_eV_per_atom": -0.967, "band_gap_eV": 2.84, "least_direct_gap_eV": 2.87, "magnetic_order": "antiferromagnetic", "net_spin_moment_μB_per_formula_unit": 0.0, "largest_atomic_spin_moment_μB": 4.47}, "structure": {"cell": {"a": 3.843, "c": 6.667}, "sites": [["Mn", "1a", 0, 0, 0], ["Br", "2d", "1/3", "2/3", 0.2255]], "relaxed_in": "MS2", "starting_structure": "a calculated one from the Materials Project", "before_relaxation": {"space_group": "P-3m1", "cell": {"a": 3.871, "c": 6.483}, "sites": [["Mn", "1a", 0, 0, 0], ["Br", "2d", "1/3", "2/3", 0.2321]]}}, "notes_on_the_results": {"notes": ["Relaxed MnBr₂: space group P-3m1, 3 atoms in the primitive cell, 28.42 Å³ per atom, 4.18 g/cm³", "Neighbours: Mn has 6 Br at 2.68 Å [MnBr₆ octahedron]. Br has 3 Mn at 2.68 Å. The shortest Mn–Mn distance is 3.84 Å.", "The strongest bonds, judged by their lengths, form layers, and the shortest contact between those is Br–Br at 4.28 Å.", "DFT ends in this structure both from the starting structure and from a learned potential's guess.", "Formation energy: −0.967 eV per atom, from antiferromagnetic distorted δ-Mn (space group I4/mmm, not its usual form) and solid Br₂ (space group Cmce).", "Magnetism: antiferromagnetic, with no net moment. Spins are opposed in 2/3 of the Mn–Mn pairs at 3.84 Å. The moments within atomic spheres, whose radii are about 0.4 of each atom's shortest bond and so grow with it, are Mn ±4.47 μB.", "This is the lowest state found from six collinear starts. On the structure relaxed from parallel spins, rougher runs with fewer k-points give the states these energies in meV per Mn, by the share of Mn–Mn pairs that are opposed: this order (2/3 at 3.85 Å, 1/3 at 6.68 Å and all at 6.69 Å), −6.3; 2/3 at 3.85 Å, 1/3 at 6.68 Å and none at 6.69 Å, −6.1; 2/3 at 3.85 Å, 2/3 at 6.68 Å and all at 6.69 Å, −4.8; 2/3 at 3.85 Å, 2/3 at 6.68 Å and none at 6.69 Å, −4.6; parallel, 0. With each relaxed and with the full k-points, this state lies 6.5 meV per Mn below parallel spins. In the rougher runs, another order has nearly this one's energy, and a gap in MS2 that is about 0.5 eV narrower. The list leaves out further states, from −0.6 up.", "This order shifts atoms by up to 0.02 Å, which is averaged out in the structure above.", "Band gap (MS2): 2.84 eV, indirect. The least direct gap is 2.87 eV. That is in the zone of the magnetic cell, which is 4 times as large as the crystal's primitive cell and folds its bands."]}, "run_times": {"this_calculation": ["VASP, MS2 single point, 9 runs (spin-polarised, light settings): from 51 s (3 atoms, 75 k-points) to 2.8 min (6 atoms, 36 k-points) on 4 vCPUs (Intel Xeon), summing to 15 min.", "VASP, MS2 single point, 2 runs (12 atoms, spin-polarised, light settings): 3.5 min (36 k-points) and 4.0 min (48 k-points) on 16 vCPUs (AMD EPYC).", "The learned potential PET-OMat, finite-difference Hessian to precondition DFT's relaxation, 5 runs: from 8 s (3 atoms) to 12 s (12 atoms) on 4 vCPUs (Intel Xeon), summing to 49 s.", "VASP, MS2 relaxation, 4 runs (spin-polarised): from 4.8 min (3 atoms, 48 k-points, 3 steps) to 11 min (6 atoms, 144 k-points, 3 steps) on 16 vCPUs (AMD EPYC), summing to 36 min.", "VASP, MS2 relaxation (12 atoms, 72 k-points, spin-polarised, 3 steps): 49 min on 32 vCPUs (AMD EPYC).", "VASP, MS2 single point with band energies (12 atoms, 72 k-points, bands at 103 k-points, spin-polarised): 44 min on 16 vCPUs (Intel Xeon).", "Together these used 51 vCPU-hours."]}}